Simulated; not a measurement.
{"formula": "CdZn3O4", "space_group": "P3m1", "property": "large polarons", "method": {"name": "r²SCAN, by Fröhlich's model and Feynman's solution of it, from the band masses, the Born charges and the vibrations at Γ", "program": "dft", "known_error": "In our tests on six simple semiconductors and halides, the electrons' coupling lay within 20% of the value that follows from measurements in five (listed by Devreese, arXiv:cond-mat/0004497) and was half of it in CuCl (whose measured phonon we took from memory), and holes, edges of d or f bands and compounds of Pb, Bi or Po weren't tested."}, "notes": ["Masses are in electron masses, at the polar phonons' energy from each band edge, and α is the Fröhlich coupling. The model leaves out short-range forces, which can trap a carrier whatever its α.", "The remaining notes are on the crystal's structure and ground state.", "The gap of an oxide of Zn, Cd, In or tetravalent Sn in r²SCAN is often half the real one."], "caution": "Some of these results are doubtful; see the notes after them.", "values": {"electron_frohlich_coupling": 0.536, "electron_polaron_binding_meV": 34, "electron_polaron_mass_m_e": 0.18, "hole_frohlich_coupling": 1.88, "hole_polaron_binding_meV": 123, "hole_polaron_mass_m_e": 4.1, "mean_longitudinal_polar_phonon_meV": 63}, "structure": {"cell": {"a": 3.299, "c": 10.877}, "sites": [["Cd", "1a", 0, 0, 0], ["Zn", "1a", 0, 0, 0.4951], ["Zn", "1b", "1/3", "2/3", 0.2587], ["Zn", "1b", "1/3", "2/3", 0.7311], ["O", "1a", 0, 0, 0.2029], ["O", "1a", 0, 0, 0.6755], ["O", "1b", "1/3", "2/3", 0.4393], ["O", "1b", "1/3", "2/3", 0.9098]], "relaxed_in": "r²SCAN", "starting_structure": "a calculated one from the Materials Project"}, "ground_state": {"method": "r²SCAN", "program": "dft", "energy_above_hull_meV_per_atom": 56, "magnetic_order": "none"}, "notes_on_the_results": {"notes": ["ε∞ is 5.27 and ε₀ is 10.4, and 1/ε∞ − 1/ε₀, as a mean over directions, is 0.0935. The longitudinal polar modes that screen most lie at about 65 meV.", "Electrons, at Γ: the conductivity mass is 0.16, and α uses ⟨√m⟩² = 0.15. Summed over the polar modes, α is 0.54, and with a mean phonon of 63 meV the length √(ħ/2mω) is 19.9 Å. The polaron is bound by 34.2 meV, and its mass is 0.18.", "Holes, at Γ: the conductivity mass is 2.5, and α uses ⟨√m⟩² = 1.9, over 2 bands. Summed over the polar modes, α is 1.88, and with a mean phonon of 64 meV the length √(ħ/2mω) is 5.6 Å. The polaron is bound by 123 meV, and its mass is 4.1. With the band's anisotropy, the coupling adds to the polaron's mass, to first order, as α = 2.38 would in a round band. The bands' mixing, which is left out, would make the polaron heavier. By direction and band, the masses run from about 0.19 to 11 or more, so one mass stands for them only roughly. So heavy a carrier, with so short a length, may really be a small polaron, which this model doesn't describe.", "Each band within 0.12 eV of an edge is calculated out to 0.4 Å⁻¹ from it, and interpolated smoothly between the calculated directions. The conductivity mass is from the carriers' mean squared speed in those bands, by Boltzmann's weights. Their kT is set to two fifths of the phonons' energy, so that a parabolic band's current would be carried at that energy.", "For the coupling and the range of masses, a band is taken as a parabola in each direction, which understates α and the polaron's mass where it flattens further out. Where it doesn't reach the phonons' energy, the parabola is fitted where it comes nearest to that, and is rough. In the coupling, a split-off band counts by its Boltzmann factor at 300 K, or is left out if it's over 0.04 eV away and flat in some direction. A polaron's mass is the conductivity mass times the factor that Feynman's whole solution gives for the ellipsoid that best fits its band.", "With so narrow a calculated gap, ε∞ and a light band's mass can be far off, and the polarons' values with them.", "The remaining notes are on the crystal's structure and ground state.", "Another structure of this formula, one from Alexandria in space group Pmn2_1, lies 31 meV per atom below the crystal."]}, "run_times": {"this_property": ["r²SCAN DFPT Γ-point phonons, permittivity and Born charges with their ground state (8 atoms, 484 k-points, 2,800-point k-mesh for the density and further k-points of its own for the field's response): 2.8 min on 16 vCPUs (AMD EPYC).", "r²SCAN single point with band energies (8 atoms, 225 k-points, bands at 56 k-points): 11 s on 4 vCPUs (AMD EPYC).", "r²SCAN single point with band energies (8 atoms, 225 k-points, bands at 169 k-points): 35 s on 4 vCPUs (Intel Xeon).", "Together these used 47 vCPU-minutes."]}}